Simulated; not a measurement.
{"series": "Responses to fields and strains: GaN with 4 X on cation sites, in a cell of 48 formula units, stress-free", "what_changes": "the element X", "about": "These values are gathered from the members' own records, and the series may have further members that aren't given here. A pair of members is compared in the methods that have both. The methods disagree on it if two put it in opposite orders, each by more than any stated margin, and it's otherwise too close to tell if one is within that margin. Signs are counted likewise. A percentage is null where the mean size is within the margin. Agreement between methods doesn't show that they're right.", "quantities": [{"quantity": "the wurtzite phase's static permittivity along c", "methods_and_checks": ["DFT, for one domain at 0 K, from structures that the learned potential PET-MAD proposed. Each functional has its own relaxations. Against measurements, the static permittivity of stress-free cells in r²SCAN+rVV10 had errors of +0 to +1% (2 values) in GaN."], "members": [{"member": "Sc", "r²SCAN+rVV10": 11.1, "r²SCAN": 11.19, "PBEsol": 11.75, "LDA": 11.29, "HSE06": 10.82}, {"member": "B", "r²SCAN+rVV10": 10.92, "r²SCAN": 11.04, "PBEsol": 11.44, "LDA": 10.93, "HSE06": 10.59}, {"member": "Y", "r²SCAN+rVV10": 11.57, "r²SCAN": 11.67, "PBEsol": 12.26, "LDA": 11.78, "HSE06": 11.28}, {"member": "Gd", "r²SCAN+rVV10": 11.61, "r²SCAN": 11.71, "PBEsol": 12.31, "LDA": 11.83, "HSE06": 11.33}, {"member": "La", "r²SCAN+rVV10": 12.43, "r²SCAN": 12.54, "PBEsol": 13.23, "LDA": 12.72, "HSE06": 12.05}, {"member": "Lu", "r²SCAN+rVV10": 11.11, "r²SCAN": 11.2, "PBEsol": 11.76, "LDA": 11.28, "HSE06": 10.88}, {"member": "In", "r²SCAN+rVV10": 10.87, "r²SCAN": 10.97, "PBEsol": 11.57, "LDA": 11.05, "HSE06": 10.55}, {"member": "Er", "r²SCAN+rVV10": 11.35, "r²SCAN": 11.44, "PBEsol": 12.01, "LDA": 11.54, "HSE06": 11.09}, {"member": "Nd", "r²SCAN+rVV10": 11.91, "r²SCAN": 12.02, "PBEsol": 12.64, "LDA": 12.13, "HSE06": 11.59}, {"member": "Dy", "r²SCAN+rVV10": 11.48, "r²SCAN": 11.57, "PBEsol": 12.16, "LDA": 11.68, "HSE06": 11.21}, {"member": "Yb", "r²SCAN+rVV10": 11.23, "r²SCAN": 11.31, "PBEsol": 11.87, "LDA": 11.39, "HSE06": 10.97}, {"member": "Sb", "note": "Its own record lists a doubt. In PBEsol the wurtzite phase's gap is under 0.6 eV, where a functional's error in the gap can weigh heavily on the responses.", "r²SCAN+rVV10": 13.76, "r²SCAN": 13.61, "PBEsol": 15.24, "LDA": 14.52, "HSE06": 12.69}, {"member": "Cr", "note": "Its own record lists a doubt. In r²SCAN+rVV10 and r²SCAN the wurtzite phase's gap is under 0.6 eV, where a functional's error in the gap can weigh heavily on the responses.", "r²SCAN+rVV10": 12.21, "r²SCAN": 12.26, "HSE06": 10.93}, {"member": "Fe", "note": "Its own record lists a doubt. In PBEsol the wurtzite phase's gap is under 0.6 eV, where a functional's error in the gap can weigh heavily on the responses.", "r²SCAN+rVV10": 11.11, "r²SCAN": 11.2, "PBEsol": 12.11, "HSE06": 10.69}], "agreement": {"margin": 0.05, "all methods": {"on_each_member's_sign": {"agree": 14, "disagree": 0}, "on_each_pair's_order": {"agree": 76, "disagree": 10, "too_close_to_tell": 5}}, "r²SCAN against r²SCAN+rVV10": {"on_each_member's_sign": {"agree": 14, "disagree": 0}, "on_each_pair's_order": {"agree": 86, "disagree": 0, "too_close_to_tell": 5}, "mean_difference": 0.0764, "mean_absolute_difference_as_percent_of_the_mean_size": 0.8, "mean_absolute_difference_in_changes_between_members_as_percent_of_their_mean_size": 6.3}, "HSE06 against r²SCAN+rVV10": {"on_each_member's_sign": {"agree": 14, "disagree": 0}, "on_each_pair's_order": {"agree": 79, "disagree": 5, "too_close_to_tell": 7}, "mean_difference": -0.428, "mean_absolute_difference_as_percent_of_the_mean_size": 3.7, "mean_absolute_difference_in_changes_between_members_as_percent_of_their_mean_size": 34.3}, "PBEsol against r²SCAN+rVV10": {"on_each_member's_sign": {"agree": 13, "disagree": 0}, "on_each_pair's_order": {"agree": 70, "disagree": 2, "too_close_to_tell": 6}, "mean_difference": 0.762, "mean_absolute_difference_as_percent_of_the_mean_size": 6.6, "mean_absolute_difference_in_changes_between_members_as_percent_of_their_mean_size": 27.6}, "LDA against r²SCAN+rVV10": {"on_each_member's_sign": {"agree": 12, "disagree": 0}, "on_each_pair's_order": {"agree": 63, "disagree": 0, "too_close_to_tell": 3}, "mean_difference": 0.233, "mean_absolute_difference_as_percent_of_the_mean_size": 2.0, "mean_absolute_difference_in_changes_between_members_as_percent_of_their_mean_size": 18.4}}}, {"quantity": "the wurtzite phase's e33, in C/m²", "methods_and_checks": ["DFT, for one domain at 0 K, from structures that the learned potential PET-MAD proposed. Each functional has its own relaxations. This quantity wasn't checked against measurements in GaN."], "members": [{"member": "Sc", "r²SCAN+rVV10": 0.99, "r²SCAN": 0.92, "PBEsol": 0.95, "LDA": 1.02, "HSE06": 0.96}, {"member": "B", "r²SCAN+rVV10": 0.6, "r²SCAN": 0.51, "PBEsol": 0.62, "LDA": 0.69, "HSE06": 0.61}, {"member": "Y", "r²SCAN+rVV10": 1.13, "r²SCAN": 1.06, "PBEsol": 1.1, "LDA": 1.18, "HSE06": 1.11}, {"member": "Gd", "r²SCAN+rVV10": 1.04, "r²SCAN": 0.98, "PBEsol": 1.02, "LDA": 1.09, "HSE06": 1.02}, {"member": "La", "r²SCAN+rVV10": 0.92, "r²SCAN": 0.85, "PBEsol": 0.93, "LDA": 0.99, "HSE06": 0.9}, {"member": "Lu", "r²SCAN+rVV10": 1.03, "r²SCAN": 0.97, "PBEsol": 0.98, "LDA": 1.05, "HSE06": 1.02}, {"member": "In", "r²SCAN+rVV10": 0.84, "r²SCAN": 0.78, "PBEsol": 0.79, "LDA": 0.86, "HSE06": 0.81}, {"member": "Er", "r²SCAN+rVV10": 1.08, "r²SCAN": 1.01, "PBEsol": 1.04, "LDA": 1.11, "HSE06": 1.06}, {"member": "Nd", "r²SCAN+rVV10": 0.96, "r²SCAN": 0.9, "PBEsol": 0.97, "LDA": 1.04, "HSE06": 0.96}, {"member": "Dy", "r²SCAN+rVV10": 1.07, "r²SCAN": 1.0, "PBEsol": 1.04, "LDA": 1.11, "HSE06": 1.05}, {"member": "Yb", "r²SCAN+rVV10": 1.08, "r²SCAN": 1.01, "PBEsol": 1.03, "LDA": 1.1, "HSE06": 1.05}, {"member": "Sb", "note": "Its own record lists a doubt. In PBEsol the wurtzite phase's gap is under 0.6 eV, where a functional's error in the gap can weigh heavily on the responses.", "r²SCAN+rVV10": 0.16, "r²SCAN": 0.1, "PBEsol": 0.02, "LDA": 0.12, "HSE06": 0.21}, {"member": "Cr", "note": "Its own record lists a doubt. In r²SCAN+rVV10 and r²SCAN the wurtzite phase's gap is under 0.6 eV, where a functional's error in the gap can weigh heavily on the responses.", "r²SCAN+rVV10": 0.85, "r²SCAN": 0.78, "HSE06": 0.84}, {"member": "Fe", "note": "Its own record lists a doubt. In PBEsol the wurtzite phase's gap is under 0.6 eV, where a functional's error in the gap can weigh heavily on the responses.", "r²SCAN+rVV10": 0.78, "r²SCAN": 0.72, "PBEsol": 0.75, "HSE06": 0.76}], "agreement": {"margin": 0.015, "all methods": {"on_each_member's_sign": {"agree": 14, "disagree": 0}, "on_each_pair's_order": {"agree": 83, "disagree": 1, "too_close_to_tell": 7}}, "r²SCAN against r²SCAN+rVV10": {"on_each_member's_sign": {"agree": 14, "disagree": 0}, "on_each_pair's_order": {"agree": 86, "disagree": 0, "too_close_to_tell": 5}, "mean_difference": -0.0671, "mean_absolute_difference_as_percent_of_the_mean_size": 7.5, "mean_absolute_difference_in_changes_between_members_as_percent_of_their_mean_size": 3.1}, "HSE06 against r²SCAN+rVV10": {"on_each_member's_sign": {"agree": 14, "disagree": 0}, "on_each_pair's_order": {"agree": 85, "disagree": 0, "too_close_to_tell": 6}, "mean_difference": -0.0121, "mean_absolute_difference_as_percent_of_the_mean_size": 2.3, "mean_absolute_difference_in_changes_between_members_as_percent_of_their_mean_size": 8.0}, "PBEsol against r²SCAN+rVV10": {"on_each_member's_sign": {"agree": 13, "disagree": 0}, "on_each_pair's_order": {"agree": 71, "disagree": 1, "too_close_to_tell": 6}, "mean_difference": -0.0338, "mean_absolute_difference_as_percent_of_the_mean_size": 4.5, "mean_absolute_difference_in_changes_between_members_as_percent_of_their_mean_size": 15.5}, "LDA against r²SCAN+rVV10": {"on_each_member's_sign": {"agree": 12, "disagree": 0}, "on_each_pair's_order": {"agree": 59, "disagree": 1, "too_close_to_tell": 6}, "mean_difference": 0.0383, "mean_absolute_difference_as_percent_of_the_mean_size": 5.0, "mean_absolute_difference_in_changes_between_members_as_percent_of_their_mean_size": 14.4}}}, {"quantity": "the wurtzite phase's d33 with its plane clamped, in pm/V", "methods_and_checks": ["DFT, for one domain at 0 K, from structures that the learned potential PET-MAD proposed. Each functional has its own relaxations. This quantity wasn't checked against measurements in GaN."], "members": [{"member": "Sc", "r²SCAN+rVV10": 2.8, "r²SCAN": 2.64, "PBEsol": 2.83, "LDA": 2.85, "HSE06": 2.73}, {"member": "B", "r²SCAN+rVV10": 1.43, "r²SCAN": 1.25, "PBEsol": 1.55, "LDA": 1.61, "HSE06": 1.47}, {"member": "Y", "r²SCAN+rVV10": 3.39, "r²SCAN": 3.22, "PBEsol": 3.52, "LDA": 3.52, "HSE06": 3.33}, {"member": "Gd", "r²SCAN+rVV10": 3.11, "r²SCAN": 2.94, "PBEsol": 3.24, "LDA": 3.24, "HSE06": 3.06}, {"member": "La", "r²SCAN+rVV10": 2.73, "r²SCAN": 2.57, "PBEsol": 2.93, "LDA": 2.92, "HSE06": 2.69}, {"member": "Lu", "r²SCAN+rVV10": 3.03, "r²SCAN": 2.85, "PBEsol": 3.04, "LDA": 3.03, "HSE06": 3.02}, {"member": "In", "r²SCAN+rVV10": 2.21, "r²SCAN": 2.06, "PBEsol": 2.19, "LDA": 2.21, "HSE06": 2.14}, {"member": "Er", "r²SCAN+rVV10": 3.21, "r²SCAN": 3.03, "PBEsol": 3.28, "LDA": 3.28, "HSE06": 3.15}, {"member": "Nd", "r²SCAN+rVV10": 2.85, "r²SCAN": 2.69, "PBEsol": 3.07, "LDA": 3.06, "HSE06": 2.87}, {"member": "Dy", "r²SCAN+rVV10": 3.18, "r²SCAN": 3.01, "PBEsol": 3.3, "LDA": 3.29, "HSE06": 3.13}, {"member": "Yb", "r²SCAN+rVV10": 3.18, "r²SCAN": 3.0, "PBEsol": 3.22, "LDA": 3.22, "HSE06": 3.13}, {"member": "Sb", "note": "Its own record lists a doubt. In PBEsol the wurtzite phase's gap is under 0.6 eV, where a functional's error in the gap can weigh heavily on the responses.", "r²SCAN+rVV10": 0.45, "r²SCAN": 0.29, "PBEsol": 0.05, "LDA": 0.32, "HSE06": 0.6}, {"member": "Cr", "note": "Its own record lists a doubt. In r²SCAN+rVV10 and r²SCAN the wurtzite phase's gap is under 0.6 eV, where a functional's error in the gap can weigh heavily on the responses.", "r²SCAN+rVV10": 2.24, "r²SCAN": 2.08, "HSE06": 2.29}, {"member": "Fe", "note": "Its own record lists a doubt. In PBEsol the wurtzite phase's gap is under 0.6 eV, where a functional's error in the gap can weigh heavily on the responses.", "r²SCAN+rVV10": 2.01, "r²SCAN": 1.88, "PBEsol": 2.03, "HSE06": 1.98}], "agreement": {"margin": 0.05, "all methods": {"on_each_member's_sign": {"agree": 13, "disagree": 0, "too_close_to_tell": 1}, "on_each_pair's_order": {"agree": 80, "disagree": 1, "too_close_to_tell": 10}}, "r²SCAN against r²SCAN+rVV10": {"on_each_member's_sign": {"agree": 14, "disagree": 0}, "on_each_pair's_order": {"agree": 86, "disagree": 0, "too_close_to_tell": 5}, "mean_difference": -0.165, "mean_absolute_difference_as_percent_of_the_mean_size": 6.4, "mean_absolute_difference_in_changes_between_members_as_percent_of_their_mean_size": 1.7}, "HSE06 against r²SCAN+rVV10": {"on_each_member's_sign": {"agree": 14, "disagree": 0}, "on_each_pair's_order": {"agree": 84, "disagree": 0, "too_close_to_tell": 7}, "mean_difference": -0.0164, "mean_absolute_difference_as_percent_of_the_mean_size": 2.1, "mean_absolute_difference_in_changes_between_members_as_percent_of_their_mean_size": 7.3}, "PBEsol against r²SCAN+rVV10": {"on_each_member's_sign": {"agree": 12, "disagree": 0, "too_close_to_tell": 1}, "on_each_pair's_order": {"agree": 70, "disagree": 1, "too_close_to_tell": 7}, "mean_difference": 0.0515, "mean_absolute_difference_as_percent_of_the_mean_size": 4.5, "mean_absolute_difference_in_changes_between_members_as_percent_of_their_mean_size": 16.8}, "LDA against r²SCAN+rVV10": {"on_each_member's_sign": {"agree": 12, "disagree": 0}, "on_each_pair's_order": {"agree": 57, "disagree": 1, "too_close_to_tell": 8}, "mean_difference": 0.0817, "mean_absolute_difference_as_percent_of_the_mean_size": 3.9, "mean_absolute_difference_in_changes_between_members_as_percent_of_their_mean_size": 12.7}}}, {"quantity": "the wurtzite phase's thickness coupling kt², in %", "methods_and_checks": ["DFT, for one domain at 0 K, from structures that the learned potential PET-MAD proposed. Each functional has its own relaxations. This quantity wasn't checked against measurements in GaN."], "members": [{"member": "Sc", "r²SCAN+rVV10": 2.8, "r²SCAN": 2.4, "PBEsol": 2.5, "LDA": 2.8, "HSE06": 2.7}, {"member": "B", "r²SCAN+rVV10": 0.9, "r²SCAN": 0.7, "PBEsol": 0.9, "LDA": 1.1, "HSE06": 0.9}, {"member": "Y", "r²SCAN+rVV10": 3.6, "r²SCAN": 3.2, "PBEsol": 3.5, "LDA": 3.8, "HSE06": 3.6}, {"member": "Gd", "r²SCAN+rVV10": 3.1, "r²SCAN": 2.7, "PBEsol": 3.0, "LDA": 3.3, "HSE06": 3.0}, {"member": "La", "r²SCAN+rVV10": 2.2, "r²SCAN": 1.9, "PBEsol": 2.3, "LDA": 2.5, "HSE06": 2.2}, {"member": "Lu", "r²SCAN+rVV10": 3.1, "r²SCAN": 2.7, "PBEsol": 2.8, "LDA": 3.1, "HSE06": 3.1}, {"member": "In", "r²SCAN+rVV10": 1.9, "r²SCAN": 1.6, "PBEsol": 1.7, "LDA": 1.9, "HSE06": 1.8}, {"member": "Er", "r²SCAN+rVV10": 3.3, "r²SCAN": 2.9, "PBEsol": 3.1, "LDA": 3.4, "HSE06": 3.3}, {"member": "Nd", "r²SCAN+rVV10": 2.5, "r²SCAN": 2.2, "PBEsol": 2.6, "LDA": 2.9, "HSE06": 2.6}, {"member": "Dy", "r²SCAN+rVV10": 3.2, "r²SCAN": 2.9, "PBEsol": 3.1, "LDA": 3.4, "HSE06": 3.2}, {"member": "Yb", "r²SCAN+rVV10": 3.3, "r²SCAN": 2.9, "PBEsol": 3.1, "LDA": 3.4, "HSE06": 3.3}, {"member": "Sb", "note": "Its own record lists a doubt. In PBEsol the wurtzite phase's gap is under 0.6 eV, where a functional's error in the gap can weigh heavily on the responses.", "r²SCAN+rVV10": 0.1, "r²SCAN": 0.0, "PBEsol": 0.0, "LDA": 0.0, "HSE06": 0.1}, {"member": "Cr", "note": "Its own record lists a doubt. In r²SCAN+rVV10 and r²SCAN the wurtzite phase's gap is under 0.6 eV, where a functional's error in the gap can weigh heavily on the responses.", "r²SCAN+rVV10": 1.7, "r²SCAN": 1.5, "HSE06": 1.9}, {"member": "Fe", "note": "Its own record lists a doubt. In PBEsol the wurtzite phase's gap is under 0.6 eV, where a functional's error in the gap can weigh heavily on the responses.", "r²SCAN+rVV10": 1.6, "r²SCAN": 1.3, "PBEsol": 1.4, "HSE06": 1.6}], "agreement": {"margin": 0.15, "all methods": {"on_each_member's_sign": {"agree": 13, "disagree": 0, "too_close_to_tell": 1}, "on_each_pair's_order": {"agree": 80, "disagree": 0, "too_close_to_tell": 11}}, "r²SCAN against r²SCAN+rVV10": {"on_each_member's_sign": {"agree": 13, "disagree": 0, "too_close_to_tell": 1}, "on_each_pair's_order": {"agree": 83, "disagree": 0, "too_close_to_tell": 8}, "mean_difference": -0.314, "mean_absolute_difference_as_percent_of_the_mean_size": 13.2, "mean_absolute_difference_in_changes_between_members_as_percent_of_their_mean_size": 8.8}, "HSE06 against r²SCAN+rVV10": {"on_each_member's_sign": {"agree": 13, "disagree": 0, "too_close_to_tell": 1}, "on_each_pair's_order": {"agree": 82, "disagree": 0, "too_close_to_tell": 9}, "mean_difference": 0.0, "mean_absolute_difference_as_percent_of_the_mean_size": 1.8, "mean_absolute_difference_in_changes_between_members_as_percent_of_their_mean_size": 6.6}, "PBEsol against r²SCAN+rVV10": {"on_each_member's_sign": {"agree": 12, "disagree": 0, "too_close_to_tell": 1}, "on_each_pair's_order": {"agree": 69, "disagree": 0, "too_close_to_tell": 9}, "mean_difference": -0.123, "mean_absolute_difference_as_percent_of_the_mean_size": 6.3, "mean_absolute_difference_in_changes_between_members_as_percent_of_their_mean_size": 12.6}, "LDA against r²SCAN+rVV10": {"on_each_member's_sign": {"agree": 11, "disagree": 0, "too_close_to_tell": 1}, "on_each_pair's_order": {"agree": 57, "disagree": 0, "too_close_to_tell": 9}, "mean_difference": 0.133, "mean_absolute_difference_as_percent_of_the_mean_size": 6.0, "mean_absolute_difference_in_changes_between_members_as_percent_of_their_mean_size": 14.3}}}, {"quantity": "the wurtzite phase's C33, in GPa", "methods_and_checks": ["DFT, for one domain at 0 K, from structures that the learned potential PET-MAD proposed. Each functional has its own relaxations. Against measurements, the stiffness of stress-free cells in r²SCAN+rVV10 had errors of −2 to +5% (5 values) in GaN."], "members": [{"member": "Sc", "r²SCAN+rVV10": 353.0, "r²SCAN": 350.0, "PBEsol": 335.0, "LDA": 357.0, "HSE06": 353.0}, {"member": "B", "r²SCAN+rVV10": 417.0, "r²SCAN": 410.0, "PBEsol": 397.0, "LDA": 426.0, "HSE06": 416.0}, {"member": "Y", "r²SCAN+rVV10": 333.0, "r²SCAN": 329.0, "PBEsol": 313.0, "LDA": 334.0, "HSE06": 332.0}, {"member": "Gd", "r²SCAN+rVV10": 336.0, "r²SCAN": 332.0, "PBEsol": 316.0, "LDA": 338.0, "HSE06": 334.0}, {"member": "La", "r²SCAN+rVV10": 337.0, "r²SCAN": 332.0, "PBEsol": 316.0, "LDA": 339.0, "HSE06": 336.0}, {"member": "Lu", "r²SCAN+rVV10": 342.0, "r²SCAN": 339.0, "PBEsol": 324.0, "LDA": 346.0, "HSE06": 339.0}, {"member": "In", "r²SCAN+rVV10": 382.0, "r²SCAN": 377.0, "PBEsol": 362.0, "LDA": 388.0, "HSE06": 381.0}, {"member": "Er", "r²SCAN+rVV10": 336.0, "r²SCAN": 333.0, "PBEsol": 317.0, "LDA": 339.0, "HSE06": 335.0}, {"member": "Nd", "r²SCAN+rVV10": 338.0, "r²SCAN": 333.0, "PBEsol": 316.0, "LDA": 339.0, "HSE06": 335.0}, {"member": "Dy", "r²SCAN+rVV10": 336.0, "r²SCAN": 332.0, "PBEsol": 316.0, "LDA": 338.0, "HSE06": 334.0}, {"member": "Yb", "r²SCAN+rVV10": 338.0, "r²SCAN": 335.0, "PBEsol": 320.0, "LDA": 341.0, "HSE06": 337.0}, {"member": "Sb", "note": "Its own record lists a doubt. In PBEsol the wurtzite phase's gap is under 0.6 eV, where a functional's error in the gap can weigh heavily on the responses.", "r²SCAN+rVV10": 355.0, "r²SCAN": 349.0, "PBEsol": 331.0, "LDA": 356.0, "HSE06": 354.0}, {"member": "Cr", "note": "Its own record lists a doubt. In r²SCAN+rVV10 and r²SCAN the wurtzite phase's gap is under 0.6 eV, where a functional's error in the gap can weigh heavily on the responses.", "r²SCAN+rVV10": 378.0, "r²SCAN": 374.0, "HSE06": 365.0}, {"member": "Fe", "note": "Its own record lists a doubt. In PBEsol the wurtzite phase's gap is under 0.6 eV, where a functional's error in the gap can weigh heavily on the responses.", "r²SCAN+rVV10": 388.0, "r²SCAN": 383.0, "PBEsol": 366.0, "HSE06": 386.0}], "agreement": {"margin": 1.5, "all methods": {"on_each_member's_sign": {"agree": 14, "disagree": 0}, "on_each_pair's_order": {"agree": 78, "disagree": 1, "too_close_to_tell": 12}}, "r²SCAN against r²SCAN+rVV10": {"on_each_member's_sign": {"agree": 14, "disagree": 0}, "on_each_pair's_order": {"agree": 78, "disagree": 0, "too_close_to_tell": 13}, "mean_difference": -4.36, "mean_absolute_difference_as_percent_of_the_mean_size": 1.2, "mean_absolute_difference_in_changes_between_members_as_percent_of_their_mean_size": 5.0}, "HSE06 against r²SCAN+rVV10": {"on_each_member's_sign": {"agree": 14, "disagree": 0}, "on_each_pair's_order": {"agree": 78, "disagree": 0, "too_close_to_tell": 13}, "mean_difference": -2.29, "mean_absolute_difference_as_percent_of_the_mean_size": 0.6, "mean_absolute_difference_in_changes_between_members_as_percent_of_their_mean_size": 8.9}, "PBEsol against r²SCAN+rVV10": {"on_each_member's_sign": {"agree": 13, "disagree": 0}, "on_each_pair's_order": {"agree": 65, "disagree": 1, "too_close_to_tell": 12}, "mean_difference": -20.2, "mean_absolute_difference_as_percent_of_the_mean_size": 5.7, "mean_absolute_difference_in_changes_between_members_as_percent_of_their_mean_size": 7.5}, "LDA against r²SCAN+rVV10": {"on_each_member's_sign": {"agree": 12, "disagree": 0}, "on_each_pair's_order": {"agree": 53, "disagree": 0, "too_close_to_tell": 13}, "mean_difference": 3.17, "mean_absolute_difference_as_percent_of_the_mean_size": 0.9, "mean_absolute_difference_in_changes_between_members_as_percent_of_their_mean_size": 10.7}}}]}